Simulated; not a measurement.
{"formula": "SiP2O7", "space_group": "P2_1/c", "property": "Seebeck coefficient against doping and temperature", "of": {"carriers": "electrons"}, "method": {"name": "Boltzmann equation at a constant relaxation time, on HSE06's bands with spin–orbit coupling, as our own script fitted them to its levels and r²SCAN's", "program": "The DFT code and BoltzTraP2 26.3.1", "known_error": "In our only tests with gaps over 1 eV in r²SCAN, on three oxides and TiCoSb, whose gaps reach 2.2 eV, it fell short of all 14 measured coefficients, typically by a third. Our checks add no k-points between the lines that a note describes, so a value can occasionally be off by several times what they show, above all where many bands cross near an edge, as in a supercell."}, "notes": ["Each mass is that of one parabolic band with as many electrons and the same conductivity or Seebeck coefficient.", "The values without an axis are for grains of all orientations side by side. In so low a symmetry the axes are the conductivity's principal ones, which are found anew at each doping and temperature.", "While one sign of carrier conducts, the coefficient depends on how the relaxation time changes with energy, and not on its length. The second set of values has scattering in proportion to the density of states, which in doped crystals missed measurements by more, nearly always falling short, and sometimes had the wrong sign.", "The highest power factor is sought among the dopings of 10¹⁷ to 10²¹ per cm³ that give the coefficient the carriers' own sign, and leave the Fermi level within 0.5 eV of the gap.", "Doping only moves the Fermi level in the static crystal's bands, which is crude at 10²¹ per cm³. Phonon drag and polarons are left out, and whether the crystal can be so doped or so heated isn't calculated.", "The remaining notes are on the crystal's structure and ground state.", "The gap in r²SCAN is typically 20 to 30% too narrow, by our tests."], "caution": "Some of these results are doubtful; see the notes after them.", "values": {"net_doping_per_cm3": [1e+18, 1e+19, 1e+20, 1e+21], "seebeck_coefficient_microvolt_per_K": {"300 K": [-408, -217, -71, null], "600 K": [-498, -303, -127, null], "900 K": [-551, -354, -169, null]}, "seebeck_coefficient_with_scattering_by_density_of_states_microvolt_per_K": {"300 K": [-364, -176, -47, null], "600 K": [-452, -257, -90, null], "900 K": [-502, -306, -126, null]}, "seebeck_coefficient_by_axis_microvolt_per_K": {"best conducting": {"300 K": [-409, -218, -71, null], "600 K": [-499, -303, -128, null], "900 K": [-553, -356, -172, null]}, "second": {"300 K": [-409, -217, -71, null], "600 K": [-497, -301, -124, null], "900 K": [-548, -351, -165, null]}, "third": {"300 K": [-408, -217, -71, null], "600 K": [-499, -303, -128, null], "900 K": [-552, -355, -169, null]}}, "conductivity_over_relaxation_time_1e18_per_ohm_m_s": {"300 K": [0.054, 0.53, 5.2, null], "600 K": [0.052, 0.52, 5.1, null], "900 K": [0.051, 0.5, 4.9, null]}, "conductivity_over_relaxation_time_by_axis_1e18_per_ohm_m_s": {"best conducting": {"300 K": [0.059, 0.58, 5.6, null], "600 K": [0.057, 0.57, 5.6, null], "900 K": [0.056, 0.56, 5.4, null]}, "second": {"300 K": [0.052, 0.52, 5.0, null], "600 K": [0.051, 0.51, 4.9, null], "900 K": [0.049, 0.49, 4.7, null]}, "third": {"300 K": [0.05, 0.5, 4.8, null], "600 K": [0.049, 0.48, 4.7, null], "900 K": [0.047, 0.47, 4.6, null]}}, "fermi_level_above_the_conduction_band_bottom_eV": {"300 K": [-0.06, 0.01, 0.14, null], "600 K": [-0.17, -0.04, 0.13, null], "900 K": [-0.3, -0.12, 0.1, null]}, "conductivity_mass_in_electron_masses": {"300 K": [0.52, 0.53, 0.55, null], "600 K": [0.54, 0.54, 0.56, null], "900 K": [0.56, 0.56, 0.57, null]}, "seebeck_mass_in_electron_masses": {"300 K": [0.52, 0.52, 0.52, null], "600 K": [0.52, 0.52, 0.52, null], "900 K": [0.52, 0.52, 0.52, null]}, "highest_power_factor_over_relaxation_time_1e10_W_per_m_K2_s": {"300 K": 3.0, "600 K": 8.1, "900 K": 14}, "doping_at_that_power_factor_per_cm3": {"300 K": 3e+19, "600 K": 8e+19, "900 K": 2e+20}, "seebeck_coefficient_at_that_power_factor_microvolt_per_K": {"300 K": -129, "600 K": -139, "900 K": -139}, "gap_of_these_bands_eV": 8.25}, "structure": {"cell": {"a": 4.743, "b": 6.336, "c": 14.761, "beta": 90.08}, "sites": [["Si", "4e", 0.2501, 0.0827, 0.1352], ["P", "4e", 0.2544, 0.1912, 0.9274], ["P", "4e", 0.2616, 0.6057, 0.8316], ["O", "4e", 0.048, 0.7415, 0.3685], ["O", "4e", 0.0506, 0.634, 0.5913], ["O", "4e", 0.1631, 0.0071, 0.2472], ["O", "4e", 0.2879, 0.0634, 0.4107], ["O", "4e", 0.339, 0.1678, 0.0253], ["O", "4e", 0.4509, 0.2049, 0.6796], ["O", "4e", 0.4552, 0.0821, 0.863]], "relaxed_in": "r²SCAN", "starting_structure": "a measured one from the Crystallography Open Database"}, "ground_state": {"method": "r²SCAN", "program": "dft", "energy_above_hull_meV_per_atom": 0, "magnetic_order": "none"}, "notes_on_the_results": {"notes": ["The bands are r²SCAN's, corrected by a fit to HSE06's own levels at 36 k-points. Near the edges the fit misses a point that is left out of it by about 1 meV, on average.", "The bands have a gap of 8.25 eV, against a gap of 7.01 eV in r²SCAN with spin–orbit coupling.", "The sums count the calculated bands' states within 1.2 eV of the band edges, with BoltzTraP2's limit on the Fermi function's argument (fd._FD_XMAX) set to 60. For the second set, our script finds the mean squared velocity at each energy in bins of 0.005 meV, on up to eight randomly shifted k-meshes.", "BoltzTraP2 interpolated the bands from 575 k-points that symmetry leaves distinct, and misses further points near the edges by about 1 meV. The crystal's lattice planes lie up to 14.8 Å apart, so each k-point near a band edge was put on a line of 16 across the zone, at right angles to those planes. As a check, the sums were repeated with lines of half as many, and with a Fourier series that is smoother from one line to the next, each time with other random shifts. That changes the given tables of Seebeck coefficients and conductivities by 3% or less, with a coefficient's size taken as at least 86 μV/K and at most 500.", "A null Seebeck coefficient at one doping is where the Fermi level would lie over 0.5 eV beyond the gap, which wasn't calculated."]}, "run_times": {"this_property": ["r²SCAN+SOC single point with band energies, 5 runs (40 atoms, 24 k-points): from 12 s (bands at 6 k-points) to 63 s (bands at 49 k-points) on 16 vCPUs, summing to 3.2 min.", "Gaussian-process model of a hybrid's correction to the bands, 3 runs: 1 s each on 4 vCPUs (AMD EPYC), summing to 3 s.", "HSE06+SOC single point with band energies, 5 runs (40 atoms, 12 k-points, bands at 6 k-points, light settings): 1.9 to 3.1 min each on 32 vCPUs (Intel Xeon), summing to 13 min.", "r²SCAN+SOC single point with band energies, 7 runs (40 atoms, 24 k-points, bands at 63 k-points): 2.3 to 4.7 min each on 16 vCPUs (Intel Xeon), summing to 22 min.", "BoltzTraP2, band interpolation and Boltzmann transport, 3 runs (40 atoms, 23 bands): from 24 s (291 irreducible k-points) to 45 s (575 irreducible k-points) on 4 vCPUs (AMD EPYC), summing to 1.7 min.", "Together these used 14 vCPU-hours."]}}